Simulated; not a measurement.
{"formula": "Pt6Bi2As", "space_group": "C2/m", "property": "relaxed structure and formation energy", "method": {"name": "r²SCAN", "program": "dft", "known_error": "On compounds other than oxides and halides in our tests, it missed measured formation enthalpies by 0.06 eV per atom and volumes by 1.6% on average. Its competing phases and elements may have used any of our builds. Put on one zero, their energies agreed within 0.13 meV per atom in nine of ten, but about one magnetic run in fifty ended in another state."}, "notes": ["A learned potential took the relaxation's first steps, and DFT finished it. No distortion of lower symmetry was looked for, except any that an order of spins or orbitals brings, so the crystal may be unstable against one.", "The values with spin–orbit coupling rest on a further run, with no atom moved. All the others leave it out. In our tests on four compounds of Pb, formation energies lay 0.12 eV per atom below measured enthalpies on average without the coupling, and 0.03 below with it.", "The hull is built from a list of measured and predicted phases of these elements, in the same method. Most of those were relaxed by a learned potential and then loosely by DFT, which in a few left the potential's cell as it was.", "In our tests the cohesive energies of 22 transition metals missed by 0.4 eV per atom on average, and a compound carries its elements' errors in proportion.", "Without spin–orbit coupling, which lowers free atoms of Tl, Pb, Bi and Po, the cohesive energy is too high.", "The states at the Fermi level are averaged over about 0.1 eV.", "A label such as Pt1 counts that element's sites, in the structure's order.", "The formation energy is relative to fcc Pt, rhombohedral Bi and black As (not its usual form).", "Our list of phases has no other structure of this formula, so none was compared."], "structure": {"cell": {"a": 9.846, "b": 5.65, "c": 6.225, "beta": 105.55}, "sites": [["Pt", "4i", 0.1211, 0, 0.6976], ["Pt", "8j", 0.1357, 0.2561, 0.3114], ["Bi", "4i", 0.3609, 0, 0.1617], ["As", "2a", 0, 0, 0]], "relaxed_in": "r²SCAN", "before_relaxation": {"source": "a calculated one from the Alexandria database", "space_group": "C2/m", "cell": {"a": 9.931, "b": 5.715, "c": 6.233, "beta": 105.26}, "sites": [["Pt", "4i", 0.1212, 0, 0.6954], ["Pt", "8j", 0.1355, 0.2576, 0.3112], ["Bi", "4i", 0.3596, 0, 0.157], ["As", "2a", 0, 0, 0]]}}, "values": {"formation_energy_eV_per_atom": -0.107, "energy_above_hull_meV_per_atom": 121, "cohesive_energy_eV_per_atom": 4.72, "band_gap_eV": 0.0, "states_at_fermi_level_per_eV_per_atom": 0.66, "unenhanced_sommerfeld_coefficient_mJ_per_K2_per_mol_of_atoms": 1.56, "density_g_per_cm3": 16.56, "volume_Å3_per_atom": 18.53, "magnetic_order": "none", "formation_energy_with_spin_orbit_eV_per_atom": -0.014, "band_gap_with_spin_orbit_eV": 0.0, "states_at_fermi_level_with_spin_orbit_per_eV_per_atom": 0.68, "dimensions_of_bonding": 3, "is_polar": false, "nearest_neighbours_Å": {"Pt–As": 2.48, "Pt–Bi": 2.95}, "neighbours": {"Pt1": "1 As at 2.48 Å, 7 Pt at 2.78 to 2.93 Å and 3 Bi (2 at 2.95 and 1 at 3.20 Å)", "Pt2": "1 As at 2.50 Å, 6 Pt at 2.76 to 2.90 Å and 4 Bi at 2.96 to 3.55 Å", "Bi": "11 Pt at 2.95 to 3.55 Å and 3 As (2 at 3.41 and 1 at 3.42 Å)", "As": "6 Pt (2 at 2.48 and 4 at 2.50 Å) and 6 Bi (4 at 3.41 and 2 at 3.42 Å)"}, "shortest_distances_of_other_pairs_Å": {"Bi–Bi": 3.8}, "lowest_mixture_of_other_formulas": [{"formula": "PtBi", "space_group": "P6_3/mmc", "share_of_atoms": 0.444, "formation_energy_eV_per_atom": -0.277, "structure_is_from": "the Materials Project"}, {"formula": "Pt5As2", "space_group": "C2/c", "share_of_atoms": 0.389, "formation_energy_eV_per_atom": -0.269, "structure_is_by_analogy": true}, {"formula": "Pt", "share_of_atoms": 0.167}], "energy_above_that_mixture_meV_per_atom": 121}, "notes_on_the_results": {"notes": ["Through its 3 As, Bi shares edges with 3 Bi, and corners with 9 Bi (Bi–As–Bi 112 to 180°). That count leaves out Pt.", "No lower state came from starting with parallel spins."]}, "run_times": {"relaxation_and_ground_state": ["The learned potential PET-MAD, first guess at the structure, which DFT may not use (9 atoms): 14 s on 4 vCPUs (AMD EPYC).", "r²SCAN single point, 2 runs (9 atoms): 23 s (200 k-points, light settings) and 35 s (72 k-points, spin-polarised) on 4 vCPUs (Intel Xeon).", "r²SCAN single point, 3 runs (9 atoms): from 5 s (200 k-points, spin-polarised, light settings) to 13 s (540 k-points) on 16 vCPUs, summing to 31 s.", "r²SCAN relaxation (9 atoms, 245 k-points, 6 steps): 27 s on 16 vCPUs (Intel Xeon).", "r²SCAN single point with band energies (9 atoms, 288 k-points, bands at 375 k-points): 20 s on 16 vCPUs (Intel Xeon).", "r²SCAN single point with density of states (9 atoms, 100 k-points, 800-point k-mesh for the density of states): 11 s on 16 vCPUs (Intel Xeon).", "r²SCAN+SOC single point with density of states (9 atoms, 100 k-points, 800-point k-mesh for the density of states): 64 s on 16 vCPUs (Intel Xeon).", "Together these used 46 vCPU-minutes."]}}